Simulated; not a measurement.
{"series": "Responses to fields and strains: ZrO2 with n Ba on cation sites and n anion vacancies, in a cell of 32 formula units, as a (001) film at +2% strain", "what_changes": "the number n", "about": "These values are gathered from the members' own records, and the series may have further members that aren't given here. A pair of members is compared in the methods that have both. The methods disagree on it if two put it in opposite orders, each by more than any stated margin, and it's otherwise too close to tell if one is within that margin. Signs are counted likewise. A percentage is null where the mean size is within the margin. Agreement between methods doesn't show that they're right.", "quantities": [{"quantity": "the polar phase's static permittivity normal to the film", "methods_and_checks": ["DFT, for one domain at 0 K, from structures that the learned potential PET-MAD proposed. Each functional has its own relaxations. Against measurements, the static permittivity of stress-free cells in r²SCAN+rVV10 had errors of −31 to +145% (8 values) in HfO2 and its alloys and −11 to +27% (6 values) in ZrO2 and its alloys."], "members": [{"member": "n = 0 (Zr32O64)", "r²SCAN+rVV10": 28.6, "r²SCAN": 29.8, "PBEsol": 29.5, "LDA": 27.0}, {"member": "n = 1 (Zr31BaO63)", "r²SCAN+rVV10": 29.9, "r²SCAN": 31.4, "PBEsol": 31.0, "LDA": 28.4}, {"member": "n = 2 (Zr30Ba2O62)", "r²SCAN+rVV10": 32.9, "r²SCAN": 45.1, "PBEsol": 37.4, "LDA": 30.3}], "agreement": {"margin": 0.3, "all methods": {"on_each_member's_sign": {"agree": 3, "disagree": 0}, "on_each_pair's_order": {"agree": 3, "disagree": 0}}, "r²SCAN against r²SCAN+rVV10": {"on_each_member's_sign": {"agree": 3, "disagree": 0}, "on_each_pair's_order": {"agree": 3, "disagree": 0}, "mean_difference": 4.97, "mean_absolute_difference_as_percent_of_the_mean_size": 16.3, "mean_absolute_difference_in_changes_between_members_as_percent_of_their_mean_size": 255.8}, "PBEsol against r²SCAN+rVV10": {"on_each_member's_sign": {"agree": 3, "disagree": 0}, "on_each_pair's_order": {"agree": 3, "disagree": 0}, "mean_difference": 2.17, "mean_absolute_difference_as_percent_of_the_mean_size": 7.1, "mean_absolute_difference_in_changes_between_members_as_percent_of_their_mean_size": 83.7}, "LDA against r²SCAN+rVV10": {"on_each_member's_sign": {"agree": 3, "disagree": 0}, "on_each_pair's_order": {"agree": 3, "disagree": 0}, "mean_difference": -1.9, "mean_absolute_difference_as_percent_of_the_mean_size": 6.2, "mean_absolute_difference_in_changes_between_members_as_percent_of_their_mean_size": 25.6}}}, {"quantity": "the polar phase's e33, in C/m²", "methods_and_checks": ["DFT, for one domain at 0 K, from structures that the learned potential PET-MAD proposed. Each functional has its own relaxations. Signs are for an axis along the polarisation, as counted from the fluorite structure. This quantity wasn't checked against measurements in HfO2 or ZrO2."], "members": [{"member": "n = 0 (Zr32O64)", "r²SCAN+rVV10": -2.28, "r²SCAN": -2.16, "PBEsol": -2.19, "LDA": -2.35}, {"member": "n = 1 (Zr31BaO63)", "r²SCAN+rVV10": -2.18, "r²SCAN": -2.13, "PBEsol": -2.11, "LDA": -2.26}, {"member": "n = 2 (Zr30Ba2O62)", "r²SCAN": -2.88, "PBEsol": -2.82, "LDA": -2.44}]}, {"quantity": "the polar phase's d33 with its plane clamped, in pm/V", "methods_and_checks": ["DFT, for one domain at 0 K, from structures that the learned potential PET-MAD proposed. Each functional has its own relaxations. Signs are for an axis along the polarisation, as counted from the fluorite structure. This quantity wasn't checked against measurements in HfO2 or ZrO2."], "members": [{"member": "n = 0 (Zr32O64)", "r²SCAN+rVV10": -6.64, "r²SCAN": -6.19, "PBEsol": -6.59, "LDA": -6.95}, {"member": "n = 1 (Zr31BaO63)", "r²SCAN+rVV10": -6.75, "r²SCAN": -6.62, "PBEsol": -6.76, "LDA": -7.07}, {"member": "n = 2 (Zr30Ba2O62)", "r²SCAN": -11.73, "PBEsol": -11.39, "LDA": -8.5}]}, {"quantity": "the monoclinic phase's static permittivity normal to the film, with its long axis (when stress-free) in the film's plane and its twofold axis in the film's plane", "methods_and_checks": ["DFT, for one domain at 0 K, from structures that the learned potential PET-MAD proposed. Each functional has its own relaxations. Against measurements, the static permittivity of stress-free cells in r²SCAN+rVV10 had errors of −31 to +145% (8 values) in HfO2 and its alloys and −11 to +27% (6 values) in ZrO2 and its alloys."], "members": [{"member": "n = 0 (Zr32O64)", "r²SCAN+rVV10": 22.2, "r²SCAN": 22.6, "PBEsol": 23.3, "LDA": 22.0}, {"member": "n = 1 (Zr31BaO63)", "r²SCAN+rVV10": 22.2, "r²SCAN": 22.7, "PBEsol": 23.3, "LDA": 21.9}, {"member": "n = 2 (Zr30Ba2O62)", "r²SCAN+rVV10": 22.0, "r²SCAN": 22.6, "PBEsol": 23.2, "LDA": 21.8}], "agreement": {"margin": 0.2, "all methods": {"on_each_member's_sign": {"agree": 3, "disagree": 0}, "on_each_pair's_order": {"agree": 0, "disagree": 0, "too_close_to_tell": 3}}, "r²SCAN against r²SCAN+rVV10": {"on_each_member's_sign": {"agree": 3, "disagree": 0}, "on_each_pair's_order": {"agree": 0, "disagree": 0, "too_close_to_tell": 3}, "mean_difference": 0.5, "mean_absolute_difference_as_percent_of_the_mean_size": 2.3, "mean_absolute_difference_in_changes_between_members_as_percent_of_their_mean_size": null}, "PBEsol against r²SCAN+rVV10": {"on_each_member's_sign": {"agree": 3, "disagree": 0}, "on_each_pair's_order": {"agree": 0, "disagree": 0, "too_close_to_tell": 3}, "mean_difference": 1.13, "mean_absolute_difference_as_percent_of_the_mean_size": 5.1, "mean_absolute_difference_in_changes_between_members_as_percent_of_their_mean_size": null}, "LDA against r²SCAN+rVV10": {"on_each_member's_sign": {"agree": 3, "disagree": 0}, "on_each_pair's_order": {"agree": 0, "disagree": 0, "too_close_to_tell": 3}, "mean_difference": -0.233, "mean_absolute_difference_as_percent_of_the_mean_size": 1.1, "mean_absolute_difference_in_changes_between_members_as_percent_of_their_mean_size": null}}}]}